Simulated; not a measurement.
{"formula": "SrPt5Ge3", "space_group": "Cmcm", "property": "plasma frequency and Fermi velocity", "method": {"name": "r²SCAN", "program": "The DFT code and BoltzTraP2 26.3.1", "known_error": "In our tests on 28 metals, its plasma frequencies missed the measured ones by 13% in the median and were mostly too high, most of all in the magnets Fe and FeSn, at 1.7 and 2.6 times the measured."}, "notes": ["BoltzTraP2 interpolated the bands from 795 irreducible k-points. The sums over the Fermi surface are at 300 K, without spin–orbit coupling. The plasma frequency is Drude's, unscreened. All electrons are taken to have one mean free path λ, which isn't calculated. Correlations that make electrons heavier are left out."], "caution": "The crystal's structure or ground state is in some doubt; see the notes after the results.", "structure": {"cell": {"a": 3.99, "b": 12.901, "c": 12.927}, "sites": [["Sr", "4c", 0, 0.1556, 0.25], ["Pt", "4a", 0, 0, 0], ["Pt", "8f", 0, 0.2031, 0.576], ["Pt", "8f", 0, 0.4506, 0.1446], ["Ge", "4c", 0, 0.8861, 0.25], ["Ge", "8f", 0, 0.3826, 0.5409]], "relaxed_in": "r²SCAN", "starting_structure": "a calculated one from the Alexandria database"}, "values": {"plasma_frequency_eV": 3.13, "rms_fermi_velocity_1e5_m_per_s": 4.42, "resistivity_times_mean_free_path_1e-16_ohm_m2": 23.7, "lowest_plasma_frequency_eV": 2.35, "highest_plasma_frequency_eV": 3.6, "resistivity_times_mean_free_path_along_best_axis_1e-16_ohm_m2": 18.7, "resistivity_times_mean_free_path_along_worst_axis_1e-16_ohm_m2": 38.8}, "ground_state": {"method": "r²SCAN", "program": "dft", "energy_above_hull_meV_per_atom": 8, "magnetic_order": "none"}, "notes_on_the_results": {"notes": ["The plasma frequency is 3.60 eV along a, 3.29 along c and 2.35 along b, with a root mean square of 3.13. On their own k-mesh, these sums have 0.35 states per eV and atom at the Fermi level.", "The resistivity times λ is 18.7 × 10⁻¹⁶ Ω m² along a, 21.2 along c and 38.8 along b, with a harmonic mean of 23.7.", "The remaining notes are on the crystal's structure and ground state.", "The crystal lies 8 meV per atom above another structure of this formula, one built by analogy with a form of CePt₅Ge₃, in space group Pnma."]}, "run_times": {"this_property": ["r²SCAN single point with band energies, 7 runs (18 atoms, 180 k-points): from 19 s (bands at 54 k-points) to 72 s (bands at 795 k-points) on 16 vCPUs, summing to 5.8 min.", "BoltzTraP2, band interpolation and Boltzmann transport, 4 runs (18 atoms, 8 bands): from 3 s (54 irreducible k-points) to 6 s (795 irreducible k-points) on 4 vCPUs (AMD EPYC), summing to 15 s.", "Together these used 94 vCPU-minutes."]}}